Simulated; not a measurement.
{"formula": "MnPd5Ge", "space_group": "P4/mmm", "property": "Bader charges", "method": {"name": "r²SCAN, with Bader's analysis of the density", "program": "our DFT code", "known_error": "In our tests on over 100 crystals, our DFT code's and VASP's mean charges of an element differed by 0.01 e in the median, and by about 0.3 e at most, in perchlorates, where our DFT code's match a calculation with all the electrons."}, "notes": ["Sites are numbered by element in the order of the structure's list, and are given only where an element's atoms differ by 0.05 e or more.", "A Bader charge is not an oxidation state: in a salt it's usually smaller, and in an alloy it also counts how the atoms share the space.", "Our own script averages the atoms' charges, and gives any maximum of the density on a bond between two like atoms of a non-metal or metalloid to those atoms.", "Electrons between the atoms, as in an electride, count as an atom's unless the density has a maximum there.", "The remaining notes are on the crystal's structure and ground state.", "r²SCAN can give a metal moments that are too large, or that the real one lacks, and can choose the wrong order."], "structure": {"cell": {"a": 3.972, "c": 6.875}, "sites": [["Mn", "1a", 0, 0, 0], ["Pd", "1c", 0.5, 0.5, 0], ["Pd", "4i", 0, 0.5, 0.2826], ["Ge", "1d", 0.5, 0.5, 0.5]], "relaxed_in": "r²SCAN", "starting_structure": "a calculated one from the Alexandria database"}, "values": {"mean_charges_e": {"Mn": 0.97, "Pd": -0.31, "Ge": 0.56}, "charges_of_unlike_sites_e": {"Pd1": -0.35, "Pd2": -0.29}, "mean_basin_volumes_Å3": {"Mn": 11.2, "Pd": 17.0, "Ge": 12.4}}, "ground_state": {"method": "r²SCAN", "program": "our DFT code", "energy_above_hull_meV_per_atom": 3, "magnetic_order": "antiferromagnetic"}, "run_times": {"this_property": ["Our DFT code, r²SCAN single point with Bader charges (28 atoms, 200 k-points, spin-polarised): 73 s on 16 vCPUs (AMD EPYC)."]}}